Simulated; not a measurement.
{"film": "amorphous In–Ga–Zn oxide (In:Ga:Zn = 5:1:3)", "defect": "one added H", "method": "Plane-wave PAW DFT in VASP 6.6.1, with the potentials In_d, Ga_d_GW, Zn, O and H, at 450 eV, in a periodic amorphous cell of about 72 metal atoms, made self-consistent at the one k-point (¼, ¼, ¼). Each run begins with a rough one in PBEsol, which in a charged cell gives a BRMIX warning, as it starts from neutral atoms. Every run is a single point at a structure that r²SCAN relaxed in our DFT code, in a cell that a learned potential had quenched. A defect's structure is a minimum from a search about one site. It needn't be the lowest there, nor its charge the stable one. The cell has one defect for about 100 O, and a uniform background cancels any charge. Its O are matched to the perfect film's by the least movement, which also names any vacant site, and a distance from the defect is from the nearest of that site and its H. The O K edge is the absorption of X-rays by one O's 1s electron, in the dipole approximation, as the mean of three polarisations. The cell is made self-consistent, without spin, with a whole 1s electron or half of one taken from that O and from the cell, in the meta-GGA r²SCAN or LAK. With that density held, the empty levels are found at four special k-points. A line's energy is its level, plus the cost in total energy of the whole hole in the same functional, plus one constant for each method, which puts crystalline ZnO's highest peak at 537.6 eV, the median of seven published spectra, which span 1.1 eV. Lines are Gaussians, 1 eV wide at half height, and there are no vibrations or excitations of a second electron. Everything is for 528 to 548 eV. The edge is where the cross-section first reaches 0.25 Mb, the mean energy is weighted by it, and a peak is a maximum that stands out by 3% of the highest. An initial-state shift is the depth of r²SCAN's 1s level with no hole, less the mean in the perfect cell. For that, the levels of the half of the atoms that lie furthest from the defect are aligned with the perfect cell's. The O is the hydroxyl's, or at a vacancy the one within 4 Å whose level the vacancy changes most, up or down. It's compared with the O at the same site of the perfect film. A film's spectrum would be the mean over all its O. The initial-state shifts aren't corrected for the charged defect's periodic images or background. In, Ga and Zn count as bonded to O within 2.65, 2.35 and 2.5 Å, and to H within 2.45, 2.2 and 2.25, and H to O within 1.3.", "film's_making": "The film is modelled by 6 cubic, periodic and stoichiometric cells of 168 atoms, with no surface and no hydrogen of their own. A learned potential cooled each from a melt, at 10 K/ps from 1,900 to 700 K, at no pressure. 2 more of this film's cells were dropped for beginning to crystallise. r²SCAN relaxed the cells to zero pressure, though a cube keeps a shear stress of about 1 GPa, and aged them: it put a vacancy (neutral, and +2) or a proton at each O, or a hydride beside each metal atom, relaxed, undid that and relaxed again, and kept any form that was over 0.04 eV lower with no O–O or metal–metal bond. A wider search can still find lower ones. A sputtered or ALD film isn't made so, and its structure may differ.", "known_errors": "At three sites in r²SCAN with a whole hole, a 3×3×3 mesh in place of the four k-points changed the cross-section by 1% on average, and moved the edge and peaks by at most 0.1 eV, though a faint peak can come or go. No larger cell was tried, and no second code has repeated a spectrum.", "lab_check": "Six measured peaks of crystalline β-Ga₂O₃, In₂O₃ and Mg(OH)₂ were compared with our nearest ones. On the scale that we had fixed beforehand, from the highest peaks of ZnO and MgO, r²SCAN's with a whole hole were 1.0 eV off on average, or 30% of the peaks' spacing, which misses our bar of 15%. That matched different peaks of MgO, so after seeing the spectra we set the scale here on ZnO alone. On it the miss is 0.5 eV (15%) with a whole hole in either functional, which is no fresh test. Half a hole does as well on the oxides, but gives no separate first peak in the hydroxide. The heights weren't checked, and we found no measured spectrum of a film like these or of a defect.", "series": "O K edges: added H atoms in amorphous In–Ga–Zn oxide (In:Ga:Zn = 5:1:3)", "cell": {"name": "cell 2, site 151", "atoms_with_no_defect": "In40 Ga8 Zn24 O96", "side_Å": 12.97, "film's_density_g/cm³": 6.31}, "charge": "+1", "hydrogen_is": "a hydroxyl", "atoms_within_4_Å_of_the_defect_or_described_below,_by_their_numbers_in_this_cell,_xyz_in_Å": "H 168: 0.00 0.00 0.00; O 122: 0.23 0.33 -0.88; Ga 40: 0.83 2.12 -0.86; O 158: -0.07 -2.11 1.31; O 78: -0.15 0.90 2.34; Zn 64: -0.95 -0.42 -2.31; Zn 60: 0.96 -0.76 2.26; Zn 51: -2.08 1.27 1.97; O 151: -1.89 -1.94 -1.68; O 99: 1.82 2.56 0.60; O 127: 2.70 -0.95 1.49; O 73: 1.88 -2.34 -1.19; Ga 42: 0.74 -3.16 0.03; O 79: -0.76 3.00 -0.99; O 145: -2.84 -0.54 1.75; Zn 67: -2.99 -1.58 -0.11; Ga 46: 3.19 -1.34 -0.22; O 138: 3.27 0.13 -1.27; Zn 58: 2.23 -0.64 -2.69; O 104: 0.58 -0.75 -3.59; In 19: 1.11 2.61 2.56; O 107: 1.76 2.61 -2.35; In 17: -1.90 -2.36 2.52; O 136: -1.60 0.96 -3.50", "about_this_form": ["The film doesn't go back once this defect is undone, so its changes include a lasting rearrangement."], "O": "atom 122", "is": "a hydroxyl's O", "neighbours_(and_how_many_O_each_metal_has)": "Ga at 1.90 Å (4 O), Zn at 1.99 Å (4 O); H at 0.966 Å", "from_the_defect_Å": 0.97, "in_the_perfect_film": "Ga at 1.86 Å (4 O), Zn at 1.90 Å (4 O), Zn at 1.94 Å (4 O)", "moved_from_there_Å": 0.48, "initial-state_shift_in_r²SCAN_eV": 0.91, "of_which_the_change_from_the_perfect_film_eV": 0.91, "absorption_in_the_perfect_film": {"cross-section_in_Mb_at_every_0.5_eV_from_528_eV": {"r²SCAN, whole hole": "0.00 0.00 0.00 0.00 0.00 0.01 0.05 0.12 0.23 0.36 0.54 0.78 1.00 1.03 0.91 0.84 0.86 0.95 0.96 0.87 0.75 0.70 0.61 0.52 0.46 0.41 0.38 0.36 0.37 0.38 0.37 0.38 0.39 0.41 0.40 0.37 0.36 0.36 0.35 0.34 0.36", "r²SCAN, half a hole": "0.00 0.00 0.00 0.00 0.01 0.04 0.08 0.14 0.23 0.35 0.48 0.64 0.81 0.93 0.90 0.85 0.98 1.15 1.17 1.06 1.02 0.99 0.85 0.71 0.61 0.54 0.49 0.48 0.47 0.44 0.46 0.48 0.49 0.48 0.44 0.42 0.44 0.42 0.38 0.39 0.41", "LAK, whole hole": "0.00 0.00 0.00 0.00 0.00 0.02 0.06 0.14 0.26 0.40 0.59 0.80 0.98 0.94 0.84 0.84 0.89 0.97 0.94 0.83 0.71 0.65 0.56 0.48 0.43 0.40 0.37 0.35 0.35 0.37 0.36 0.36 0.38 0.41 0.39 0.36 0.35 0.36 0.34 0.34 0.35"}, "peaks_in_eV_(and_Mb)": {"r²SCAN, whole hole": "534.3 (1.05), 536.7 (0.97), 544.7 (0.41)", "r²SCAN, half a hole": "534.7 (0.94), 536.8 (1.18), 544.1 (0.49)", "LAK, whole hole": "534.1 (0.99), 536.6 (0.97), 544.6 (0.41)"}, "edge_eV": {"r²SCAN, whole hole": 532.1, "r²SCAN, half a hole": 532.08, "LAK, whole hole": 531.98}, "mean_energy_eV": {"r²SCAN, whole hole": 538.56, "r²SCAN, half a hole": 538.88, "LAK, whole hole": 538.49}}, "absorption_with_the_defect": {"cross-section_in_Mb_at_every_0.5_eV_from_528_eV": {"r²SCAN, whole hole": "0.00 0.00 0.00 0.00 0.00 0.00 0.00 0.00 0.01 0.04 0.11 0.22 0.35 0.51 0.73 1.08 1.38 1.40 1.24 1.13 1.07 0.89 0.81 0.86 0.81 0.66 0.59 0.55 0.45 0.37 0.36 0.39 0.41 0.39 0.40 0.44 0.45 0.43 0.39 0.34 0.33", "r²SCAN, half a hole": "0.00 0.00 0.00 0.00 0.00 0.00 0.00 0.00 0.01 0.04 0.07 0.12 0.19 0.28 0.43 0.60 0.77 0.92 1.02 1.23 1.37 1.28 1.21 1.20 1.08 0.97 0.93 0.79 0.60 0.52 0.52 0.51 0.47 0.46 0.52 0.55 0.54 0.52 0.47 0.43 0.39", "LAK, whole hole": "0.00 0.00 0.00 0.00 0.00 0.00 0.00 0.00 0.01 0.05 0.14 0.26 0.40 0.53 0.74 1.06 1.36 1.37 1.21 1.09 1.05 0.88 0.78 0.82 0.80 0.65 0.55 0.53 0.45 0.37 0.34 0.37 0.41 0.39 0.37 0.41 0.43 0.42 0.38 0.34 0.32"}, "peaks_in_eV_(and_Mb)": {"r²SCAN, whole hole": "536.3 (1.43), 539.6 (0.86), 545.8 (0.45)", "r²SCAN, half a hole": "538.0 (1.37), 545.6 (0.55)", "LAK, whole hole": "536.2 (1.40), 539.7 (0.83), 546.1 (0.43)"}, "edge_eV": {"r²SCAN, whole hole": 533.63, "r²SCAN, half a hole": 534.35, "LAK, whole hole": 533.45}, "mean_energy_eV": {"r²SCAN, whole hole": 539.4, "r²SCAN, half a hole": 540.23, "LAK, whole hole": 539.33}}, "change_from_the_perfect_film_eV": {"edge": {"r²SCAN, whole hole": 1.53, "r²SCAN, half a hole": 2.27, "LAK, whole hole": 1.47}, "mean energy": {"r²SCAN, whole hole": 0.84, "r²SCAN, half a hole": 1.35, "LAK, whole hole": 0.84}}, "run_times": ["r²SCAN ground state, with core levels and field gradients, in VASP, 2 runs (168 to 169 atoms): 526 to 593 s each on 16 vCPUs (Intel Xeon).", "r²SCAN single point with a core hole, and its absorption at that density, in VASP, 2 runs (168 to 169 atoms): 2,814 to 2,965 s each on 16 vCPUs (AMD EPYC).", "r²SCAN single point with half a core hole, and its absorption at that density, in VASP, 2 runs (168 to 169 atoms): 2,518 to 2,947 s each on 16 vCPUs (AMD EPYC, Intel Xeon).", "LAK single point with a core hole, and its absorption at that density, in VASP, 2 runs (168 to 169 atoms): 1,583 to 2,094 s each on 16 vCPUs (AMD EPYC, Intel Xeon).", "LAK ground state, with core levels and field gradients, in VASP, 2 runs (168 to 169 atoms): 705 to 1,091 s each on 16 vCPUs (AMD EPYC, Intel Xeon)."]}